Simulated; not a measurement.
{"formula": "ScHfCu2Ge2", "space_group": "P3m1", "property": "optical response and colour of a metal", "method": {"name": "r²SCAN", "program": "dft", "known_error": "In our tests on 21 metals, its reflectance near 633 nm missed the measured one by 4 percentage points in the median, but by 19 to 28 in copper, TiN and AuAl₂, and in an earlier test by 38 in VN."}, "notes": ["The spectrum is that of independent particles, without local fields or spin–orbit coupling. The free electrons' damping isn't calculated, but taken as 0.1 eV. The transitions between bands are smeared by 0.1 eV, and their lifetimes, which would smooth peaks and dips, are left out.", "A reflectance is a flat surface's at normal incidence, and the colour is that of its mirror reflection in daylight. They and ε are means over polarisations. The film is free-standing and has that mean ε, and the sunlight is AM1.5G. The sphere is far smaller than the wavelength, and a value for a range is a mean over photon energy.", "r²SCAN puts the filled d bands of Cu too high, so any transitions from them begin too low, in a true metal by some tenths of an eV.", "The lowest plasmon is taken as the first energy at which ε₁ rises through zero with an ε₂ under 2, or under 5 if that zero is sharp. The strongest peak of energy loss can lie far higher. Over 8 eV ε₁ often grazes zero, so the plasmon can be many eV wide, and another zero could have counted. Its energy hasn't been tested against measurement."], "structure": {"cell": {"a": 4.155, "c": 6.443}, "sites": [["Sc", "1a", 0, 0, 0], ["Hf", "1a", 0, 0, 0.4994], ["Cu", "1b", "1/3", "2/3", 0.3091], ["Cu", "1c", "2/3", "1/3", 0.7973], ["Ge", "1b", "1/3", "2/3", 0.7318], ["Ge", "1c", "2/3", "1/3", 0.2301]], "relaxed_in": "r²SCAN", "starting_structure": "a calculated one from the Open Quantum Materials Database"}, "values": {"unscreened_plasma_energy_of_free_electrons_eV": 3.05, "least_unscreened_plasma_energy_over_polarisations_eV": 2.49, "polarisation_of_plasmon_and_onset": "across c", "lowest_plasmon_eV": 16.51, "interband_onset_eV": null, "reflectance_percent": {"450 nm": 46, "550 nm": 51, "633 nm": 55, "650 nm": 55}, "permittivity_at_633_nm": {"ε1": 4.9, "ε2": 29}, "interband_ε2": {"0.5 eV": 18, "0.75 eV": 16, "1 eV": 19, "1.25 eV": 17, "1.5 eV": 21, "2 eV": 28, "3 eV": 15, "5 eV": 11}, "colour_CIELAB": {"L*": 78, "a*": 0, "b*": 6, "C*": 6}, "sunlight_absorbed_by_an_opaque_piece_percent": 49, "daylight_through_a_10_nm_film_percent": 22, "width_of_hyperbolic_range_eV": 0.0, "absorption_of_a_small_sphere_in_water_um2_per_um3": {"400 to 700 nm": 12, "700 to 1350 nm": 3.7}, "mean_interband_ε2_from_800_to_2500_nm": 18}, "ground_state": {"method": "r²SCAN", "program": "dft", "energy_above_hull_meV_per_atom": 50, "magnetic_order": "none"}, "notes_on_the_results": {"notes": ["The free electrons' plasma energy is 3.05 eV (3.3 across c and 2.5 along c). The plasmon is given for light polarised across c, where the crystal conducts best. That polarisation's ε₁ first rises through zero at 0.55 eV, but with an ε₂ of 19 that is too damped to count as a plasmon. The lowest zero that is sharp, or has little loss, is the plasmon at 16.51 eV.", "Up to 8 eV, the mean ε₂ of the transitions between bands has local peaks of 24 at 0.4 eV and 30 at 1.8 eV. For light polarised across c, the ε₂ of the transitions between bands is already over 1 at 0.3 eV, the lowest energy that is looked at, so no onset is given. A clear window, in which it stays under 1 just above the plasmon, is looked for only where the plasmon lies under 5 eV.", "At 633 nm, by axis, ε is 9.5 + 21i across c and −4.3 + 47i along c. Depending on the polarisation, it reflects 49% across c and 68% along c, a contrast of 18 points by the unrounded values.", "The absorption of a small sphere of it in water has no strong, clear peak between 0.5 and 5 eV, but rises to 45 μm² per μm³ by 5 eV. The sphere's plasmon needs ε₁ near −3.5 and a small ε₂.", "From 1.93 eV to 2.93 eV, ε₁ is negative for one polarisation and positive for another, and that is the widest of several such stretches. But to count as hyperbolic it has to be larger in size than ε₂ in both, and no such range is 0.05 eV wide. Within that stretch it comes nearest at 2.43 eV, where ε is 6.6 + 17i across c and −8.1 + 20i along c."]}, "run_times": {"this_property": ["r²SCAN single point with independent-particle optics (6 atoms, 756 k-points, 92 bands, k·p interpolation between the k-points): 80 s on 4 vCPUs (AMD EPYC)."]}}